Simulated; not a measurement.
{"formula": "Na4PdIn3O8", "space_group": "C2/m", "property": "magnetic ordering temperature, exchange couplings and magnons", "method": {"name": "r²SCAN fit to collinear orders' energies, with a classical Monte Carlo", "program": "The DFT code and UppASD 6.0.2", "known_error": "On insulators in our tests, it came within a quarter of the measured ordering temperature for 8 of 17, and was mostly too high."}, "notes": ["The couplings are from the energies of collinear orders, with the relaxed crystal held. 10 runs were made, in cells of up to 32 atoms. The k-meshes have 60 to 64 points.", "They are fitted to E = −Σ J e·e over pairs of unit vectors, so a positive J favours parallel spins. There are 5 couplings, out to 9.1 Å, which take in those of longer bonds. They have as many terms as there are energies, so nothing tests the fit.", "The magnons are from linear spin-wave theory without anisotropy.", "The Curie–Weiss temperature is much rougher than an ordering temperature, and can have the wrong sign where couplings compete.", "A coupling's neighbours are the number of such pairs that an atom of its first site has, on average.", "With the same couplings, quantum spins S would have mean-field and Curie–Weiss temperatures (S + 1)/S times as large as these classical ones.", "The remaining notes are on the crystal's structure and ground state.", "r²SCAN can choose the wrong magnetic order, or give one to a crystal that really has none."], "caution": "Some of these results are doubtful; see the notes after them.", "structure": {"cell": {"a": 11.28, "b": 6.374, "c": 6.527, "beta": 124.07}, "sites": [["Na", "2a", 0, 0, 0], ["Na", "2b", 0, 0.5, 0], ["Na", "4e", 0.25, 0.25, 0], ["Pd", "2c", 0, 0, 0.5], ["In", "2d", 0, 0.5, 0.5], ["In", "4f", 0.25, 0.25, 0.5], ["O", "4i", 0.2524, 0, 0.7269], ["O", "4i", 0.2642, 0, 0.2842], ["O", "8j", 0.012, 0.2379, 0.2935]], "relaxed_in": "r²SCAN", "starting_structure": "a calculated one from the Alexandria database"}, "values": {"neel_temperature_K": 16, "mean_field_temperature_K": 31, "curie_weiss_temperature_K": -38, "model_keeps_the_order": true, "magnon_bandwidth_meV": 18, "fastest_magnon_speed_km_per_s": 15, "slowest_magnon_speed_km_per_s": 0.83, "mean_spins_with_what_they_induce_μB": {"Pd": 1.0}, "chief_couplings": [{"pair": "Pd–Pd", "distance_Å": 6.37, "neighbours": 2, "spins": "parallel", "J_meV": -0.08}, {"pair": "Pd–Pd", "distance_Å": 6.48, "neighbours": 4, "spins": "opposed", "J_meV": -2.03}, {"pair": "Pd–Pd", "distance_Å": 6.53, "neighbours": 2, "spins": "opposed", "J_meV": -0.05}, {"pair": "Pd–Pd", "distance_Å": 6.58, "neighbours": 4, "spins": "parallel", "J_meV": -0.18}, {"pair": "Pd–Pd", "distance_Å": 9.12, "neighbours": 4, "spins": "opposed", "J_meV": -0.18}]}, "ground_state": {"method": "r²SCAN", "program": "dft", "energy_above_hull_meV_per_atom": 36, "magnetic_order": "antiferromagnetic"}, "notes_on_the_results": {"notes": ["All of one atom's couplings add up to: Pd +8.06 meV. In such a sum each counts as positive where it favours this order. In the model, parallel spins lie 9.0 meV per spin above this order, with the structure held.", "In the model this order is stable against every small turn, so no spiral, canting or other order lies lower.", "In one direction its order has next to no stiffness, since its layers or chains are hardly coupled or since couplings cancel, and a lone layer or chain of such spins never quite orders. So the Monte Carlo's figure is only an estimate: the temperature at which the order spreads across the finite sample that was simulated, or across one of its layers. Whether and where the real crystal orders would depend on its anisotropy and on quantum fluctuations, which are left out.", "The remaining notes are on the crystal's structure and ground state.", "Without a U, the gap in r²SCAN of a compound with moments on an open d shell can be several times too narrow."]}, "run_times": {"this_property": ["r²SCAN single point, 10 runs (32 atoms, spin-polarised): from 11 s to 26 s (both of those: 60 k-points) on 16 vCPUs, summing to 2.9 min.", "UppASD, classical Heisenberg Monte Carlo temperature scan with the model's ground state and spin waves (2 spins and 16 couplings per cell, supercells of some thousands of spins): 35 s on 16 vCPUs (AMD EPYC).", "Together these used 56 vCPU-minutes."]}}